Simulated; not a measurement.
{"material": "amorphous TaYO₄ on GaSb", "family": "amorphous insulators on silicon, germanium and other cubic channels", "design": {"channel": "GaSb", "host": "Y", "guest": "Ta", "share": 0.5, "nitrogen": 0}, "what": "one periodic stack of amorphous TaYO₄ and GaSb(001), with two interfaces", "formula": "Ga48Ta25Y25O112Sb40", "method": "A stack is periodic, with two abrupt interfaces on GaSb(001), and has no native oxide, interlayer, hydrogen or fixed charge. Both of the channel's faces end in Ga. The insulator has just enough extra anions to take the electrons of the faces' cut bonds. The insulator was melted and quenched between the faces by the learned potential PET-MAD, with every mass set to 25 u, under restraints that keep the channel whole, its back bonds free of anions, the anions apart and the film unpolarised. Then r²SCAN relaxed it for up to about eight steps at one k-point, with the channel's inner planes held, and lined up the two sides by the potentials at their atoms. The insulator's edges are medians over 6 cells of the glass alone, which PET-MAD quenched and r²SCAN relaxed. They are from PBE0 with 1/ε∞ of exact exchange, in one snapshot of PET-MAD's zero-point and 300 K vibrations. The channel's edges are HSE06's at r²SCAN's lattice, with the valence edge raised as spin–orbit coupling raises r²SCAN's. The code is our DFT code, but for the channel's lattice and spin–orbit shift and the glass's ε∞, which are VASP's.", "check_against_measurements": {"summary": "This method failed its check, against internal photoemission from one group on 12 channels and photoemission from seven groups on silicon. Between channels, a change in the insulator's conduction edge over the channel's valence edge was 0.68 eV off (root mean square), where 0.5 was allowed and predicting no change gives 0.70. A change of insulator was 0.69 eV off for electrons, against 0.64, and 0.87 for holes, against 0.92. Without silica, both were about twice as far off as predicting no change. Against internal photoemission, the conduction edges of insulators other than silica lay 0.5 eV too low on silicon, on average, and 0.5 eV too high on germanium. Barriers for holes were 0.7 eV too high on average, and Al₂O₃'s and HfO₂'s on silicon 0.9 to 2.3 eV too high. Nine of the alloy channels weren't compared, SiGe among them. The channel's gap, which the barrier for electrons subtracts, is unchecked, as are the density, the permittivity and the bonds.", "properties": {}}, "caveats": ["The potential feels no long-range field, and it sets where the ions near the interface end up, and so the interface's dipole. Melting eight pairs again in r²SCAN moved their mean barriers by up to 0.7 eV, and the standard errors leave that out.", "A stack has a gap if r²SCAN gives it over 0.3 eV at its one k-point. The others are averaged in, and the mean is unsound if they are the majority.", "By our own rule, a cell is partly crystallised if its cations' strongest Bragg peak is over half a perfect crystal's. Glassy ones have 0.15 to 0.4 of it, and some lie between.", "The hybrid's gaps of these glasses can miss those of real films by about 2 eV either way. Silica's is 9.9 eV against a measured 8.9 (Afanas'ev and Stesmans, 2000)."], "this_stack": {"electron_barrier_ev": 1.68, "hole_barrier_ev": 3.73, "r2scan_gap_at_one_k_point_ev": 1.127}, "mean_of_all_stacks": {"electron_barrier_ev": 1.841, "hole_barrier_ev": 3.574, "percent_with_a_gap": 100.0}, "partly_crystallised": false, "strongest_bragg_peak_of_the_cations": 0.211, "mean_atom_of_the_channel_faces": {"bonds_to_insulator_anions": 2.125, "bonds_to_insulator_cations": 0.0, "bonds_along_the_face": 0.0, "share_with_under_four_bonds": 0.062}, "largest_force_left_ev_angstrom": 0.114, "quench_ps": 13.8, "structure_from_learned_potential": {"lattice_angstrom": [[12.272, 0.0, 0.0], [0.0, 12.272, 0.0], [0.0, 0.0, 33.879]], "sites_fractional": [["Ga", 0.972, 0.9899, 0.4461], ["Ga", 0.2894, 0.2767, 0.4482], ["Ga", 0.0225, 0.4931, 0.4561], ["Ga", 0.2077, 0.7008, 0.4488], ["Ga", 0.5097, 0.9823, 0.4484], ["Ga", 0.6863, 0.1988, 0.4566], ["Ga", 0.4896, 0.4789, 0.4533], ["Ga", 0.8097, 0.7722, 0.4632], ["Sb", 0.1306, 0.3701, 0.4048], ["Sb", 0.3768, 0.1144, 0.4078], ["Sb", 0.1153, 0.8648, 0.4074], ["Sb", 0.377, 0.6218, 0.4088], ["Sb", 0.6191, 0.3621, 0.4081], ["Sb", 0.8594, 0.1345, 0.4083], ["Sb", 0.6398, 0.8551, 0.4091], ["Sb", 0.8784, 0.6149, 0.4126], ["Ga", 0.9965, 0.2488, 0.3621], ["Ga", 0.2437, 0.9941, 0.3634], ["Ga", 0.9923, 0.7413, 0.3625], ["Ga", 0.2533, 0.5014, 0.3616], ["Ga", 0.4949, 0.2444, 0.3614], ["Ga", 0.7449, 0.9954, 0.3633], ["Ga", 0.5017, 0.7507, 0.3633], ["Ga", 0.7487, 0.497, 0.3648], ["Sb", 0.125, 0.125, 0.3169], ["Sb", 0.375, 0.375, 0.3169], ["Sb", 0.125, 0.625, 0.3169], ["Sb", 0.375, 0.875, 0.3169], ["Sb", 0.625, 0.125, 0.3169], ["Sb", 0.875, 0.375, 0.3169], ["Sb", 0.625, 0.625, 0.3169], ["Sb", 0.875, 0.875, 0.3169], ["Ga", 0.0, 0.0, 0.2717], ["Ga", 0.25, 0.25, 0.2717], ["Ga", 0.0, 0.5, 0.2717], ["Ga", 0.25, 0.75, 0.2717], ["Ga", 0.5, 0.0, 0.2717], ["Ga", 0.75, 0.25, 0.2717], ["Ga", 0.5, 0.5, 0.2717], ["Ga", 0.75, 0.75, 0.2717], ["Sb", 0.125, 0.375, 0.2264], ["Sb", 0.375, 0.125, 0.2264], ["Sb", 0.125, 0.875, 0.2264], ["Sb", 0.375, 0.625, 0.2264], ["Sb", 0.625, 0.375, 0.2264], ["Sb", 0.875, 0.125, 0.2264], ["Sb", 0.625, 0.875, 0.2264], ["Sb", 0.875, 0.625, 0.2264], ["Ga", 0.0, 0.25, 0.1811], ["Ga", 0.25, 0.0, 0.1811], ["Ga", 0.0, 0.75, 0.1811], ["Ga", 0.25, 0.5, 0.1811], ["Ga", 0.5, 0.25, 0.1811], ["Ga", 0.75, 0.0, 0.1811], ["Ga", 0.5, 0.75, 0.1811], ["Ga", 0.75, 0.5, 0.1811], ["Sb", 0.125, 0.125, 0.1358], ["Sb", 0.375, 0.375, 0.1358], ["Sb", 0.125, 0.625, 0.1358], ["Sb", 0.375, 0.875, 0.1358], ["Sb", 0.625, 0.125, 0.1358], ["Sb", 0.875, 0.375, 0.1358], ["Sb", 0.625, 0.625, 0.1358], ["Sb", 0.875, 0.875, 0.1358], ["Ga", 0.998, 0.0021, 0.0894], ["Ga", 0.243, 0.2585, 0.0913], ["Ga", 0.0037, 0.5003, 0.0887], ["Ga", 0.2501, 0.7517, 0.0889], ["Ga", 0.5048, 0.9974, 0.0909], ["Ga", 0.7471, 0.2503, 0.0896], ["Ga", 0.4965, 0.5066, 0.0895], ["Ga", 0.7474, 0.7529, 0.0894], ["Sb", 0.1283, 0.38, 0.0418], ["Sb", 0.3753, 0.1313, 0.0507], ["Sb", 0.1229, 0.8774, 0.0427], ["Sb", 0.3856, 0.6418, 0.0423], ["Sb", 0.6255, 0.3831, 0.044], ["Sb", 0.8767, 0.1333, 0.0444], ["Sb", 0.6321, 0.8852, 0.0442], ["Sb", 0.8735, 0.6256, 0.0454], ["Ga", 0.9847, 0.2665, 0.9971], ["Ga", 0.2142, 0.0516, 0.0098], ["Ga", 0.9681, 0.7745, 0.0006], ["Ga", 0.2489, 0.524, 0.0005], ["Ga", 0.4658, 0.2835, 0.0077], ["Ga", 0.7785, 0.9904, 0.9989], ["Ga", 0.5212, 0.7634, 0.9941], ["Ga", 0.7732, 0.4841, 0.999], ["O", 0.0773, 0.89, 0.7692], ["O", 0.1654, 0.4812, 0.797], ["O", 0.1217, 0.7118, 0.7258], ["Y", 0.1638, 0.6386, 0.5406], ["O", 0.4352, 0.376, 0.5549], ["O", 0.5599, 0.8363, 0.8044], ["O", 0.8114, 0.5832, 0.6382], ["Y", 0.1247, 0.218, 0.6119], ["O", 0.7675, 0.3842, 0.6593], ["Y", 0.0419, 0.5587, 0.7501], ["O", 0.1142, 0.695, 0.6389], ["O", 0.229, 0.277, 0.4991], ["O", 0.7189, 0.2732, 0.9162], ["O", 0.5988, 0.5302, 0.6858], ["Y", 0.1261, 0.1534, 0.9301], ["Ta", 0.3857, 0.9676, 0.9336], ["O", 0.9618, 0.5805, 0.6902], ["O", 0.6496, 0.6676, 0.9865], ["Ta", 0.0668, 0.8848, 0.7148], ["O", 0.2847, 0.9534, 0.5536], ["O", 0.5622, 0.2484, 0.742], ["Ta", 0.7772, 0.491, 0.8091], ["O", 0.7809, 0.4364, 0.8603], ["Y", 0.735, 0.8104, 0.8332], ["Y", 0.9571, 0.4038, 0.5606], ["O", 0.3004, 0.6591, 0.7745], ["O", 0.0008, 0.5056, 0.9135], ["O", 0.6237, 0.0574, 0.6881], ["Y", 0.3906, 0.1627, 0.8586], ["O", 0.5833, 0.2555, 0.6594], ["O", 0.9974, 0.4067, 0.6254], ["O", 0.9124, 0.7938, 0.8584], ["O", 0.4518, 0.3097, 0.8892], ["O", 0.544, 0.5407, 0.9026], ["Ta", 0.9094, 0.0239, 0.6277], ["O", 0.7988, 0.3262, 0.5813], ["O", 0.9388, 0.8159, 0.7022], ["O", 0.0375, 0.6804, 0.8002], ["Y", 0.381, 0.9032, 0.6887], ["Y", 0.4485, 0.3113, 0.6154], ["O", 0.2796, 0.0546, 0.9571], ["O", 0.2527, 0.7635, 0.4962], ["Ta", 0.9136, 0.4483, 0.6676], ["Y", 0.8712, 0.3746, 0.9216], ["O", 0.3308, 0.281, 0.8151], ["O", 0.0722, 0.9685, 0.9174], ["O", 0.6086, 0.2207, 0.8403], ["O", 0.306, 0.214, 0.6031], ["Y", 0.4406, 0.7472, 0.6136], ["Y", 0.9664, 0.9055, 0.5305], ["O", 0.6066, 0.2307, 0.5831], ["O", 0.737, 0.6336, 0.8113], ["O", 0.9857, 0.2498, 0.9413], ["Ta", 0.309, 0.4131, 0.5261], ["O", 0.3868, 0.267, 0.6914], ["Y", 0.645, 0.3823, 0.5414], ["O", 0.752, 0.5426, 0.5498], ["O", 0.5036, 0.7219, 0.9392], ["O", 0.401, 0.0185, 0.8173], ["Y", 0.5968, 0.6476, 0.5345], ["O", 0.4282, 0.084, 0.6509], ["O", 0.1842, 0.0481, 0.6085], ["Y", 0.6162, 0.3773, 0.8858], ["Y", 0.924, 0.7358, 0.6461], ["O", 0.6101, 0.42, 0.6076], ["O", 0.4415, 0.0917, 0.5597], ["O", 0.5684, 0.5057, 0.4987], ["Y", 0.8487, 0.8676, 0.9181], ["O", 0.6929, 0.2436, 0.5079], ["Y", 0.2079, 0.6356, 0.8305], ["Ta", 0.7153, 0.2654, 0.6228], ["Ta", 0.3529, 0.8402, 0.5275], ["O", 0.9847, 0.5802, 0.5569], ["O", 0.8566, 0.7657, 0.5817], ["O", 0.355, 0.9075, 0.6232], ["O", 0.1133, 0.1497, 0.9932], ["O", 0.5898, 0.641, 0.6055], ["O", 0.9595, 0.3617, 0.7087], ["O", 0.3191, 0.491, 0.8729], ["O", 0.7385, 0.941, 0.8722], ["O", 0.3288, 0.5577, 0.517], ["O", 0.2279, 0.2873, 0.9068], ["Ta", 0.6643, 0.5378, 0.637], ["O", 0.153, 0.814, 0.8427], ["Ta", 0.6507, 0.9616, 0.6451], ["O", 0.0061, 0.9042, 0.6329], ["O", 0.2928, 0.7364, 0.5753], ["O", 0.0428, 0.987, 0.839], ["O", 0.4172, 0.8383, 0.7514], ["O", 0.5207, 0.5932, 0.7728], ["O", 0.7254, 0.73, 0.9019], ["Ta", 0.0756, 0.6225, 0.9326], ["O", 0.0089, 0.1539, 0.7804], ["O", 0.3504, 0.7116, 0.6709], ["O", 0.6266, 0.9849, 0.5926], ["Ta", 0.2038, 0.6733, 0.6824], ["O", 0.1222, 0.5964, 0.4745], ["O", 0.1635, 0.2904, 0.6705], ["O", 0.9808, 0.3903, 0.4937], ["O", 0.2977, 0.8731, 0.9023], ["O", 0.4476, 0.8989, 0.9751], ["O", 0.6078, 0.0616, 0.7824], ["O", 0.9018, 0.0242, 0.5743], ["O", 0.4861, 0.7812, 0.5493], ["O", 0.7961, 0.1661, 0.7841], ["O", 0.0473, 0.0314, 0.7067], ["O", 0.4299, 0.9141, 0.4877], ["O", 0.3893, 0.7007, 0.842], ["Ta", 0.0092, 0.8264, 0.8162], ["O", 0.2347, 0.0774, 0.875], ["O", 0.1855, 0.661, 0.8971], ["Y", 0.6049, 0.0938, 0.5414], ["Ta", 0.8588, 0.6615, 0.5433], ["Y", 0.7079, 0.1032, 0.8945], ["Ta", 0.1632, 0.9439, 0.8763], ["Ta", 0.5018, 0.1581, 0.6952], ["O", 0.867, 0.8736, 0.9845], ["O", 0.0872, 0.8059, 0.5557], ["Y", 0.1735, 0.8629, 0.6066], ["O", 0.8737, 0.9219, 0.7986], ["O", 0.3794, 0.3844, 0.4696], ["O", 0.7953, 0.9117, 0.6476], ["O", 0.7588, 0.0192, 0.9464], ["O", 0.9802, 0.7389, 0.9437], ["Y", 0.5463, 0.4462, 0.7388], ["O", 0.9313, 0.7308, 0.5012], ["O", 0.3428, 0.4355, 0.6452], ["Ta", 0.2744, 0.3801, 0.6885], ["O", 0.3649, 0.4276, 0.7426], ["O", 0.7278, 0.7274, 0.5075], ["O", 0.0343, 0.0445, 0.4922], ["Ta", 0.3412, 0.0584, 0.5992], ["O", 0.1881, 0.2969, 0.7447], ["O", 0.6012, 0.0795, 0.4742], ["O", 0.036, 0.2459, 0.5579], ["O", 0.6734, 0.3894, 0.7843], ["O", 0.4398, 0.0414, 0.7305], ["Ta", 0.435, 0.7088, 0.7886], ["O", 0.2021, 0.8611, 0.6837], ["O", 0.1278, 0.6061, 0.9834], ["Ta", 0.9185, 0.0736, 0.8125], ["O", 0.3043, 0.5167, 0.9488], ["Ta", 0.4893, 0.9622, 0.7804], ["O", 0.4812, 0.0548, 0.9041], ["Ta", 0.3357, 0.3867, 0.9151], ["Y", 0.0609, 0.2225, 0.4987], ["Y", 0.0444, 0.2034, 0.7181], ["O", 0.1819, 0.4424, 0.5551], ["Ta", 0.6429, 0.6339, 0.9324], ["O", 0.8689, 0.133, 0.8591], ["Ta", 0.6548, 0.2096, 0.7878], ["O", 0.9851, 0.1474, 0.6452], ["O", 0.9045, 0.4849, 0.782], ["Y", 0.3771, 0.643, 0.9046], ["O", 0.4, 0.3316, 0.9651], ["O", 0.8774, 0.3816, 0.9866], ["Ta", 0.2653, 0.3744, 0.781], ["O", 0.7682, 0.125, 0.6331], ["O", 0.863, 0.9116, 0.4721], ["O", 0.1948, 0.5211, 0.6994], ["O", 0.5476, 0.8535, 0.6575], ["O", 0.7368, 0.5064, 0.9438]]}, "structure_after_r2scan": {"lattice_angstrom": [[12.272, 0.0, 0.0], [0.0, 12.272, 0.0], [0.0, 0.0, 33.879]], "sites_fractional": [["Ga", 0.9733, 0.9881, 0.4454], ["Ga", 0.2881, 0.2776, 0.4467], ["Ga", 0.0257, 0.4942, 0.4565], ["Ga", 0.2132, 0.7019, 0.4487], ["Ga", 0.5101, 0.9841, 0.4478], ["Ga", 0.6946, 0.1951, 0.455], ["Ga", 0.4959, 0.474, 0.4542], ["Ga", 0.8147, 0.7709, 0.4651], ["Sb", 0.1318, 0.3724, 0.4041], ["Sb", 0.3754, 0.1138, 0.4079], ["Sb", 0.1163, 0.8625, 0.4076], ["Sb", 0.3828, 0.6208, 0.4101], ["Sb", 0.622, 0.3581, 0.4081], ["Sb", 0.8617, 0.1309, 0.407], ["Sb", 0.6403, 0.8541, 0.4099], ["Sb", 0.8798, 0.6152, 0.414], ["Ga", 0.9976, 0.2495, 0.3616], ["Ga", 0.243, 0.9933, 0.363], ["Ga", 0.992, 0.7405, 0.3624], ["Ga", 0.2566, 0.5039, 0.3615], ["Ga", 0.4944, 0.2435, 0.3613], ["Ga", 0.7434, 0.9933, 0.3626], ["Ga", 0.5025, 0.7514, 0.3631], ["Ga", 0.7495, 0.4975, 0.3651], ["Sb", 0.125, 0.125, 0.3169], ["Sb", 0.375, 0.375, 0.3169], ["Sb", 0.125, 0.625, 0.3169], ["Sb", 0.375, 0.875, 0.3169], ["Sb", 0.625, 0.125, 0.3169], ["Sb", 0.875, 0.375, 0.3169], ["Sb", 0.625, 0.625, 0.3169], ["Sb", 0.875, 0.875, 0.3169], ["Ga", 0.0, 0.0, 0.2717], ["Ga", 0.25, 0.25, 0.2717], ["Ga", 0.0, 0.5, 0.2717], ["Ga", 0.25, 0.75, 0.2717], ["Ga", 0.5, 0.0, 0.2717], ["Ga", 0.75, 0.25, 0.2717], ["Ga", 0.5, 0.5, 0.2717], ["Ga", 0.75, 0.75, 0.2717], ["Sb", 0.125, 0.375, 0.2264], ["Sb", 0.375, 0.125, 0.2264], ["Sb", 0.125, 0.875, 0.2264], ["Sb", 0.375, 0.625, 0.2264], ["Sb", 0.625, 0.375, 0.2264], ["Sb", 0.875, 0.125, 0.2264], ["Sb", 0.625, 0.875, 0.2264], ["Sb", 0.875, 0.625, 0.2264], ["Ga", 0.0, 0.25, 0.1811], ["Ga", 0.25, 0.0, 0.1811], ["Ga", 0.0, 0.75, 0.1811], ["Ga", 0.25, 0.5, 0.1811], ["Ga", 0.5, 0.25, 0.1811], ["Ga", 0.75, 0.0, 0.1811], ["Ga", 0.5, 0.75, 0.1811], ["Ga", 0.75, 0.5, 0.1811], ["Sb", 0.125, 0.125, 0.1358], ["Sb", 0.375, 0.375, 0.1358], ["Sb", 0.125, 0.625, 0.1358], ["Sb", 0.375, 0.875, 0.1358], ["Sb", 0.625, 0.125, 0.1358], ["Sb", 0.875, 0.375, 0.1358], ["Sb", 0.625, 0.625, 0.1358], ["Sb", 0.875, 0.875, 0.1358], ["Ga", 0.9972, 0.0026, 0.0898], ["Ga", 0.2453, 0.2568, 0.0915], ["Ga", 0.0047, 0.4999, 0.0891], ["Ga", 0.2506, 0.7513, 0.0892], ["Ga", 0.5048, 0.9971, 0.091], ["Ga", 0.7468, 0.2504, 0.0901], ["Ga", 0.4971, 0.5058, 0.0898], ["Ga", 0.7469, 0.7537, 0.0897], ["Sb", 0.13, 0.378, 0.0423], ["Sb", 0.3744, 0.1284, 0.0496], ["Sb", 0.1217, 0.8766, 0.0433], ["Sb", 0.3861, 0.6402, 0.0426], ["Sb", 0.6262, 0.3823, 0.0441], ["Sb", 0.8772, 0.1351, 0.0448], ["Sb", 0.6335, 0.8871, 0.0437], ["Sb", 0.8738, 0.6254, 0.0461], ["Ga", 0.9866, 0.2675, 0.9974], ["Ga", 0.2082, 0.0517, 0.0109], ["Ga", 0.9674, 0.7745, 0.0022], ["Ga", 0.2544, 0.5166, 0.0012], ["Ga", 0.4715, 0.2774, 0.0075], ["Ga", 0.7819, 0.992, 0.9987], ["Ga", 0.5198, 0.7625, 0.9957], ["Ga", 0.7743, 0.4844, 0.0002], ["O", 0.0871, 0.8761, 0.7698], ["O", 0.1705, 0.4752, 0.7978], ["O", 0.1283, 0.698, 0.7261], ["Y", 0.1667, 0.6429, 0.5396], ["O", 0.4195, 0.3741, 0.5541], ["O", 0.561, 0.8333, 0.8077], ["O", 0.8144, 0.572, 0.6401], ["Y", 0.1221, 0.2065, 0.6137], ["O", 0.7697, 0.3735, 0.6597], ["Y", 0.0471, 0.5472, 0.7508], ["O", 0.1205, 0.6858, 0.6398], ["O", 0.2253, 0.2801, 0.4974], ["O", 0.7249, 0.2763, 0.9181], ["O", 0.6021, 0.5214, 0.6854], ["Y", 0.1177, 0.1468, 0.9291], ["Ta", 0.3752, 0.9594, 0.9363], ["O", 0.966, 0.569, 0.6912], ["O", 0.6498, 0.6695, 0.9874], ["Ta", 0.0738, 0.8723, 0.7156], ["O", 0.3022, 0.9552, 0.5555], ["O", 0.5755, 0.2423, 0.7415], ["Ta", 0.782, 0.4893, 0.8097], ["O", 0.7832, 0.4381, 0.8612], ["Y", 0.7373, 0.8075, 0.8357], ["Y", 0.9814, 0.4074, 0.5615], ["O", 0.3047, 0.6537, 0.7768], ["O", 0.0029, 0.5063, 0.9134], ["O", 0.6306, 0.0496, 0.6878], ["Y", 0.3725, 0.1548, 0.8619], ["O", 0.5826, 0.2437, 0.6568], ["O", 0.0054, 0.3962, 0.6276], ["O", 0.9154, 0.7841, 0.859], ["O", 0.4561, 0.3045, 0.8861], ["O", 0.5477, 0.5389, 0.9042], ["Ta", 0.9167, 0.0129, 0.6309], ["O", 0.8162, 0.3208, 0.5826], ["O", 0.9431, 0.8032, 0.7057], ["O", 0.0398, 0.6689, 0.8003], ["Y", 0.3905, 0.8951, 0.6903], ["Y", 0.4559, 0.2881, 0.6068], ["O", 0.2677, 0.0474, 0.958], ["O", 0.2567, 0.7703, 0.4959], ["Ta", 0.9165, 0.4377, 0.6682], ["Y", 0.8737, 0.3807, 0.9228], ["O", 0.3313, 0.2714, 0.8151], ["O", 0.0559, 0.9579, 0.9181], ["O", 0.6359, 0.2255, 0.8417], ["O", 0.3002, 0.2051, 0.6089], ["Y", 0.4467, 0.7419, 0.6138], ["Y", 0.9759, 0.9081, 0.5292], ["O", 0.6232, 0.2277, 0.5787], ["O", 0.7436, 0.6325, 0.8109], ["O", 0.987, 0.2539, 0.9413], ["Ta", 0.3036, 0.417, 0.5231], ["O", 0.3846, 0.2458, 0.7], ["Y", 0.6768, 0.3763, 0.539], ["O", 0.762, 0.5415, 0.5507], ["O", 0.5026, 0.7208, 0.9404], ["O", 0.396, 0.0149, 0.8187], ["Y", 0.6021, 0.6389, 0.5348], ["O", 0.4298, 0.0719, 0.6539], ["O", 0.1854, 0.0371, 0.6107], ["Y", 0.62, 0.3749, 0.8866], ["Y", 0.9291, 0.7246, 0.6489], ["O", 0.62, 0.4097, 0.6052], ["O", 0.4472, 0.1127, 0.5679], ["O", 0.5778, 0.4936, 0.5002], ["Y", 0.8603, 0.8699, 0.9188], ["O", 0.7105, 0.2327, 0.5069], ["Y", 0.211, 0.6273, 0.8321], ["Ta", 0.7238, 0.2588, 0.6211], ["Ta", 0.3608, 0.8383, 0.5281], ["O", 0.9918, 0.5856, 0.5598], ["O", 0.8589, 0.7604, 0.5861], ["O", 0.3578, 0.8997, 0.6253], ["O", 0.1063, 0.1463, 0.9925], ["O", 0.5931, 0.6311, 0.6059], ["O", 0.9596, 0.3519, 0.7098], ["O", 0.3204, 0.4836, 0.8732], ["O", 0.7566, 0.9465, 0.8707], ["O", 0.3309, 0.5618, 0.5158], ["O", 0.2407, 0.2687, 0.9058], ["Ta", 0.6673, 0.5264, 0.6367], ["O", 0.15, 0.8026, 0.8441], ["Ta", 0.6562, 0.9577, 0.6442], ["O", 0.0139, 0.8943, 0.6397], ["O", 0.2977, 0.7363, 0.5753], ["O", 0.0428, 0.974, 0.8391], ["O", 0.4207, 0.8323, 0.7539], ["O", 0.5245, 0.5879, 0.7743], ["O", 0.7246, 0.7353, 0.9029], ["Ta", 0.0781, 0.6203, 0.9339], ["O", 0.0174, 0.1419, 0.7811], ["O", 0.3588, 0.7012, 0.6705], ["O", 0.6295, 0.9829, 0.5916], ["Ta", 0.2123, 0.6627, 0.6827], ["O", 0.1255, 0.5991, 0.4748], ["O", 0.1677, 0.2794, 0.6716], ["O", 0.9814, 0.3936, 0.495], ["O", 0.2868, 0.8625, 0.9059], ["O", 0.4399, 0.8957, 0.9785], ["O", 0.6066, 0.0611, 0.7881], ["O", 0.9237, 0.0174, 0.5778], ["O", 0.4914, 0.7728, 0.5494], ["O", 0.8028, 0.1524, 0.7837], ["O", 0.0601, 0.0203, 0.71], ["O", 0.4418, 0.9198, 0.4913], ["O", 0.3934, 0.6941, 0.8442], ["Ta", 0.0088, 0.8147, 0.8156], ["O", 0.2209, 0.0644, 0.8762], ["O", 0.1901, 0.6547, 0.8989], ["Y", 0.6021, 0.0888, 0.5392], ["Ta", 0.8647, 0.6635, 0.5456], ["Y", 0.7348, 0.111, 0.8931], ["Ta", 0.1552, 0.929, 0.8791], ["Ta", 0.509, 0.1529, 0.696], ["O", 0.8644, 0.8704, 0.9856], ["O", 0.0928, 0.8089, 0.557], ["Y", 0.178, 0.8543, 0.6091], ["O", 0.8791, 0.9122, 0.7977], ["O", 0.3773, 0.3866, 0.4685], ["O", 0.7997, 0.9054, 0.6489], ["O", 0.7732, 0.0229, 0.9456], ["O", 0.9846, 0.7375, 0.946], ["Y", 0.5508, 0.4416, 0.7392], ["O", 0.9375, 0.7347, 0.5037], ["O", 0.3623, 0.4081, 0.6468], ["Ta", 0.2833, 0.3646, 0.6889], ["O", 0.3705, 0.4202, 0.7432], ["O", 0.7331, 0.7253, 0.5097], ["O", 0.0373, 0.0452, 0.4912], ["Ta", 0.3423, 0.0522, 0.6028], ["O", 0.1869, 0.2948, 0.7458], ["O", 0.6008, 0.0833, 0.4728], ["O", 0.048, 0.2439, 0.5577], ["O", 0.6794, 0.3882, 0.7843], ["O", 0.4519, 0.0318, 0.7322], ["Ta", 0.4395, 0.7039, 0.7908], ["O", 0.2118, 0.8481, 0.6859], ["O", 0.1322, 0.5957, 0.9837], ["Ta", 0.9263, 0.0644, 0.8126], ["O", 0.3108, 0.5049, 0.9495], ["Ta", 0.4896, 0.9597, 0.7833], ["O", 0.4627, 0.0483, 0.9057], ["Ta", 0.3419, 0.3773, 0.9143], ["Y", 0.0589, 0.2228, 0.4974], ["Y", 0.0501, 0.1944, 0.7182], ["O", 0.1745, 0.4493, 0.5521], ["Ta", 0.6447, 0.6364, 0.9335], ["O", 0.8903, 0.136, 0.8589], ["Ta", 0.6651, 0.2054, 0.7885], ["O", 0.988, 0.1367, 0.6508], ["O", 0.9108, 0.4774, 0.784], ["Y", 0.3792, 0.6358, 0.9064], ["O", 0.4145, 0.3233, 0.9628], ["O", 0.8808, 0.3846, 0.9878], ["Ta", 0.2696, 0.3681, 0.7814], ["O", 0.7747, 0.1175, 0.6325], ["O", 0.8649, 0.9119, 0.473], ["O", 0.2067, 0.5093, 0.6977], ["O", 0.5551, 0.8479, 0.657], ["O", 0.7404, 0.5108, 0.9455]]}, "definitions": "The barrier for holes is the channel's valence edge less the insulator's, and that for electrons is the insulator's conduction edge less the channel's. By our own rule, the glass's valence edge passes over one filled level for every 20 anions, which in oxides usually puts it 0.2 to 0.7 eV under the highest, and with nitrogen can put it further. Its conduction edge passes over up to as many empty levels that are spread over fewer than ten atoms.", "run_times": ["r²SCAN and HSE06 on the channel's crystal in our DFT code (8 atoms): 64 s on 16 vCPUs (AMD EPYC).", "melt, quench and vibrations of the glass with PET-MAD, 6 runs (96 atoms): 1,339 to 1,531 s each on 4 vCPUs (AMD EPYC).", "r²SCAN relaxation of the glass in our DFT code, 6 runs (96 atoms): 94 to 526 s each on 16 vCPUs (AMD EPYC, Intel Xeon).", "levels of the glass in our DFT code, once with HSE06 and twice with dielectric-dependent PBE0, 6 runs (96 atoms): 187 to 313 s each on 16 vCPUs (AMD EPYC, Intel Xeon).", "melt and quench of the insulator on the channel with PET-MAD, 10 runs (250 atoms): 611 to 1,445 s each on 16 vCPUs (AMD EPYC, Intel Xeon).", "r²SCAN relaxation of the stack in our DFT code, 10 runs (250 atoms): 317 to 1,042 s each on 16 vCPUs (AMD EPYC, Intel Xeon)."]}